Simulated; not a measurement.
{"material": "amorphous SiO₂/largely crystalline HfO₂ with an oxide layer of 75% Zr and 25% Ca", "family": "dipole layers between amorphous silica and largely crystalline hafnia", "design": {"dopant": "Zr", "codopant": "Ca", "share": 25}, "added_cations_1e14_per_cm2": {"Ca": 1.81, "Zr": 5.44}, "method": "Learned potentials made this structure. NEP89 quenched the two films, and PET-MAD relaxed them, and then, with every mass set to 25 u, melted the middle of the stack at 5000 K, held it at 3200 K for 4.5 ps, cooled it to 1400 K in 9 ps and then to 100 K, and relaxed it. r²SCAN at 500 eV (PAW, Γ point, dipole correction) then relaxed it for up to 12 steps, towards 0.12 eV/Å. Atoms tagged 0 stayed where the potentials put them, and those tagged 2 moved as one body. The undoped stacks' and crystalline oxides' values were calculated beforehand in the DFT code, with the same PAW files. A threshold shift is the vacuum step of a blank, which is the same stack with a layer of HfO₂, less this stack's.", "check_against_measurements": "This method missed its check: for six elements, differences between mean shifts were 0.32 V off, where 0.25 was allowed and predicting no change gives 0.44. That supports a large change's direction, and not its size. The other quantities are unchecked. No measured shift was compared for Ca. No measured shift was compared for Zr.", "limits": "There is no silicon channel, gate metal or fixed charge, and the layer was put at the interface by hand. The potentials have no explicit long-range electrostatics. PET-MAD's energies favour large dipoles more than r²SCAN's do, so it probably exaggerates differences between layers. The slab's free faces can set its gap. The melt's height is fixed by an assumed volume for each oxide, which the added thickness mostly repeats.", "note": "This is one small glass. Its step scatters from glass to glass by 0.6 to 1.2 V, depending on the layer, so only the mean of many is a prediction. A state's shares are as the DFT code divides it among the atoms, and another division would give other shares.", "zero_of_the_shifts": "The blank only adds HfO₂ to HfO₂, which should shift nothing, yet its vacuum step lies 0.26 ± 0.05 V from that of the stack with no layer, for an unknown cause. So the zero of these shifts is unsure by about that much, and those from the blank were mostly more negative than the measured ones.", "threshold_shift_of_all_cells_V": {"mean": -0.308, "standard_error": 0.065, "cells": 126, "mean_from_the_stack_with_no_layer": -0.053}, "r2SCAN": {"vacuum_step_hafnia_less_silica_eV": -1.404, "slab_gap_eV": 4.035, "highest_filled_state_shares": {"O": 0.94, "Si": 0.01, "Hf": 0.0, "Zr": 0.04, "Ca": 0.01}, "lowest_empty_state_shares": {"O": 0.38, "Si": 0.01, "Hf": 0.27, "Zr": 0.19, "Ca": 0.15}, "threshold_shift_V": -0.14, "largest_force_left_eV_per_angstrom": 0.118, "dopants": {"Ca": {"effective_coordination_number": 5.07, "oxygen_bond_angstrom": 2.425, "share_of_its_oxygens_on_Si": 0.4, "share_of_its_oxygens_on_Hf": 0.5}, "Zr": {"effective_coordination_number": 5.24, "oxygen_bond_angstrom": 2.076, "share_of_its_oxygens_on_Si": 0.46, "share_of_its_oxygens_on_Hf": 0.43}}, "Si_O_Si_bridges": 41, "oxygens_on_one_Si": 14, "O_O_bonds": 0}, "structure_from_the_learned_potentials": {"cell_angstrom": [10.5, 10.5, 29.0], "elements": "O Si Si Si O O O Si O O O O O O O Si O O Si Si O O Si O O Si O O Si O Si O Si O Si O O O Si O O O O O Si Si O O O Si O O O O Si O O Si O O O O O Si O Si O Si Si Si O O O O O Hf O Hf O O Hf Hf Hf Hf Hf O O O Hf O O O O Hf O Hf O O O O O O O O O O O O O Hf O Hf Hf O Hf Hf O O O O Hf Hf O O O Hf O O Hf O Hf Hf Hf O O O Hf O O O O Hf O O O O O Zr Ca O Zr O Ca Zr O O Zr O O Zr O O O O O Zr", "tags": "1110101001101010110001001000111010000111111011110110101010000101001110101111211111112121212222212212122212221221222111112111222111222211221221211111111111111111111111", "positions_angstrom": [[0.021, 8.953, 15.217], [6.307, 10.029, 10.08], [1.424, 8.242, 15.038], [6.634, 8.382, 7.41], [4.495, 0.531, 13.262], [3.826, 2.789, 8.725], [7.681, 10.116, 10.935], [9.465, 2.589, 8.178], [0.504, 2.255, 7.714], [5.327, 5.707, 11.272], [10.178, 5.09, 12.26], [0.215, 10.23, 7.671], [1.682, 6.997, 16.072], [9.564, 5.928, 5.99], [5.788, 0.94, 9.464], [0.152, 10.073, 6.036], [0.868, 2.982, 11.179], [0.954, 3.642, 14.887], [8.408, 1.641, 5.741], [4.251, 2.934, 7.185], [5.741, 6.997, 7.412], [1.46, 7.614, 13.426], [5.97, 5.375, 7.333], [7.142, 5.053, 6.269], [7.714, 4.728, 11.176], [5.689, 0.572, 6.003], [8.088, 7.968, 6.867], [10.138, 7.206, 8.301], [10.402, 1.776, 10.75], [8.897, 3.868, 15.78], [6.253, 4.694, 10.414], [8.391, 1.663, 7.376], [4.708, 2.07, 9.911], [6.766, 9.087, 8.852], [2.854, 0.858, 6.049], [1.548, 0.157, 5.377], [4.211, 0.313, 5.333], [0.922, 0.797, 9.903], [0.087, 6.857, 9.803], [6.814, 1.583, 12.262], [5.526, 3.254, 10.624], [5.05, 9.562, 11.06], [2.228, 4.91, 12.231], [4.683, 4.481, 6.886], [8.733, 5.844, 11.791], [1.177, 8.62, 12.073], [4.85, 3.128, 13.401], [9.264, 2.332, 9.739], [3.076, 2.492, 6.124], [5.67, 1.751, 13.405], [1.123, 7.835, 10.629], [6.43, 4.784, 8.769], [9.169, 6.795, 10.557], [9.149, 4.119, 7.781], [9.407, 5.386, 16.086], [2.651, 0.53, 7.659], [10.22, 9.134, 12.438], [9.586, 7.378, 6.767], [9.504, 0.503, 5.342], [8.792, 3.213, 5.342], [6.974, 1.133, 5.152], [3.676, 1.31, 10.922], [6.045, 9.573, 6.497], [3.888, 10.453, 11.808], [5.433, 1.809, 7.04], [8.686, 4.574, 6.287], [9.537, 1.231, 11.999], [8.07, 0.526, 12.219], [0.953, 4.574, 11.302], [1.196, 0.878, 8.293], [6.499, 1.677, 14.774], [10.424, 8.464, 5.87], [8.516, 2.652, 20.108], [4.649, 1.882, 16.492], [1.31, 5.197, 19.7], [8.325, 6.738, 18.382], [10.192, 1.271, 22.032], [3.116, 4.09, 19.746], [10.241, 0.196, 18.336], [10.304, 5.359, 17.518], [4.983, 1.496, 18.447], [10.189, 4.005, 19.646], [10.214, 9.229, 19.725], [6.689, 9.285, 19.713], [6.692, 5.05, 23.421], [4.887, 5.176, 20.183], [4.943, 9.002, 23.785], [5.041, 2.677, 20.158], [4.943, 7.634, 22.315], [8.723, 1.167, 16.353], [3.187, 3.799, 21.835], [6.691, 6.517, 22.026], [10.195, 3.799, 21.838], [10.191, 5.048, 23.424], [3.19, 1.27, 22.03], [8.47, 1.29, 18.462], [4.939, 3.752, 23.786], [1.444, 8.998, 23.787], [8.21, 6.787, 12.957], [10.191, 6.518, 22.031], [4.97, 10.428, 19.825], [1.444, 3.751, 23.798], [1.441, 0.941, 23.848], [8.441, 0.945, 23.846], [10.116, 7.811, 18.268], [8.438, 6.196, 23.845], [6.699, 3.797, 21.838], [4.943, 0.943, 23.84], [8.491, 5.174, 19.666], [4.942, 2.384, 22.314], [6.699, 9.047, 21.832], [1.511, 1.304, 18.517], [1.441, 7.633, 22.312], [1.44, 6.195, 23.845], [8.442, 7.635, 22.313], [10.331, 2.385, 15.983], [5.79, 5.617, 14.531], [3.366, 7.9, 18.125], [6.347, 5.262, 18.107], [1.516, 7.875, 20.033], [10.192, 10.295, 23.418], [3.247, 9.238, 19.672], [3.24, 0.097, 17.952], [6.762, 2.651, 18.187], [3.193, 6.519, 22.03], [6.694, 10.298, 23.417], [10.194, 9.047, 21.831], [6.783, 0.124, 17.946], [6.669, 4.016, 19.708], [8.388, 10.399, 19.941], [1.441, 2.386, 22.322], [8.444, 2.388, 22.319], [3.191, 10.294, 23.417], [8.447, 3.753, 23.796], [8.097, 6.208, 16.49], [10.073, 6.154, 14.835], [3.19, 5.047, 23.422], [6.695, 1.269, 22.027], [5.144, 9.737, 15.821], [4.943, 6.195, 23.848], [8.445, 9.001, 23.788], [4.902, 6.542, 18.733], [3.191, 9.046, 21.83], [4.92, 7.92, 20.244], [1.512, 1.288, 16.372], [0.812, 5.375, 9.899], [8.034, 10.203, 13.616], [1.507, 6.692, 18.177], [6.509, 3.898, 15.962], [10.298, 2.704, 18.008], [4.627, 5.066, 13.103], [2.502, 9.627, 12.031], [4.578, 7.541, 15.37], [7.056, 10.422, 15.747], [6.579, 7.835, 18.284], [7.696, 8.615, 15.501], [8.996, 8.337, 14.015], [3.164, 2.589, 18.478], [1.302, 2.656, 20.171], [3.475, 0.409, 15.908], [1.579, 10.383, 19.956], [8.399, 7.921, 20.183], [3.282, 5.882, 14.364], [3.269, 5.41, 18.15], [2.739, 9.155, 15.088], [1.374, 5.392, 14.1]]}, "structure_after_r2SCAN": {"cell_angstrom": [10.5, 10.5, 29.0], "elements": "O Si Si Si O O O Si O O O O O O O Si O O Si Si O O Si O O Si O O Si O Si O Si O Si O O O Si O O O O O Si Si O O O Si O O O O Si O O Si O O O O O Si O Si O Si Si Si O O O O O Hf O Hf O O Hf Hf Hf Hf Hf O O O Hf O O O O Hf O Hf O O O O O O O O O O O O O Hf O Hf Hf O Hf Hf O O O O Hf Hf O O O Hf O O Hf O Hf Hf Hf O O O Hf O O O O Hf O O O O O Zr Ca O Zr O Ca Zr O O Zr O O Zr O O O O O Zr", "tags": "1110101001101010110001001000111010000111111011110110101010000101001110101111211111112121212222212212122212221221222111112111222111222211221221211111111111111111111111", "positions_angstrom": [[0.245, 8.959, 15.153], [6.362, 10.06, 10.068], [1.626, 8.208, 14.95], [6.634, 8.382, 7.41], [4.543, 0.534, 13.292], [3.826, 2.789, 8.725], [7.772, 10.121, 10.866], [9.465, 2.589, 8.178], [0.504, 2.255, 7.714], [5.372, 5.779, 11.202], [10.206, 5.05, 12.229], [0.215, 10.23, 7.671], [1.805, 6.916, 15.943], [9.564, 5.928, 5.99], [5.824, 0.973, 9.468], [0.152, 10.073, 6.036], [0.916, 2.968, 11.17], [1.151, 3.667, 14.868], [8.408, 1.641, 5.741], [4.251, 2.934, 7.185], [5.741, 6.997, 7.412], [1.578, 7.592, 13.336], [5.97, 5.375, 7.333], [7.142, 5.053, 6.269], [7.737, 4.735, 11.168], [5.689, 0.572, 6.003], [8.088, 7.968, 6.867], [10.138, 7.206, 8.301], [10.432, 1.776, 10.747], [9.08, 3.794, 15.615], [6.286, 4.724, 10.398], [8.391, 1.663, 7.376], [4.735, 2.099, 9.915], [6.766, 9.087, 8.852], [2.854, 0.858, 6.049], [1.548, 0.157, 5.377], [4.211, 0.313, 5.333], [0.938, 0.787, 9.902], [0.137, 6.844, 9.781], [6.836, 1.517, 12.199], [5.522, 3.3, 10.648], [5.137, 9.59, 11.088], [2.278, 4.902, 12.202], [4.683, 4.481, 6.886], [8.784, 5.831, 11.78], [1.271, 8.609, 12.007], [4.916, 3.096, 13.4], [9.288, 2.337, 9.743], [3.076, 2.492, 6.124], [5.757, 1.742, 13.394], [1.195, 7.835, 10.563], [6.43, 4.784, 8.769], [9.233, 6.785, 10.557], [9.149, 4.119, 7.781], [9.546, 5.315, 15.95], [2.651, 0.53, 7.659], [10.325, 9.138, 12.393], [9.586, 7.378, 6.767], [9.504, 0.503, 5.342], [8.792, 3.213, 5.342], [6.974, 1.133, 5.152], [3.73, 1.328, 10.943], [6.045, 9.573, 6.497], [3.956, 10.469, 11.814], [5.433, 1.809, 7.04], [8.686, 4.574, 6.287], [9.577, 1.24, 12.01], [8.126, 0.492, 12.181], [0.987, 4.563, 11.291], [1.196, 0.878, 8.293], [6.676, 1.678, 14.7], [10.424, 8.464, 5.87], [8.688, 2.611, 19.963], [4.795, 1.819, 16.36], [1.459, 5.151, 19.562], [8.503, 6.701, 18.223], [10.35, 1.232, 21.882], [3.27, 4.034, 19.6], [10.41, 0.152, 18.206], [10.434, 5.314, 17.385], [5.148, 1.438, 18.303], [10.347, 3.958, 19.498], [10.378, 9.185, 19.578], [6.848, 9.231, 19.56], [6.85, 5.011, 23.27], [5.038, 5.137, 20.058], [5.102, 8.963, 23.635], [5.199, 2.632, 20.004], [5.102, 7.595, 22.164], [8.9, 1.119, 16.237], [3.346, 3.76, 21.684], [6.85, 6.478, 21.876], [10.354, 3.76, 21.687], [10.35, 5.009, 23.273], [3.348, 1.231, 21.879], [8.638, 1.241, 18.341], [5.097, 3.713, 23.635], [1.603, 8.959, 23.636], [8.287, 6.789, 12.945], [10.349, 6.479, 21.88], [5.133, 10.38, 19.683], [1.602, 3.712, 23.647], [1.599, 0.902, 23.697], [8.6, 0.906, 23.696], [10.275, 7.773, 18.114], [8.597, 6.157, 23.694], [6.857, 3.758, 21.687], [5.101, 0.904, 23.689], [8.636, 5.128, 19.494], [5.101, 2.345, 22.163], [6.858, 9.008, 21.681], [1.689, 1.245, 18.375], [1.6, 7.594, 22.162], [1.599, 6.156, 23.694], [8.601, 7.596, 22.162], [10.513, 2.317, 15.849], [5.992, 5.559, 14.37], [3.496, 7.837, 17.994], [6.444, 5.177, 17.955], [1.661, 7.828, 19.892], [10.35, 10.256, 23.267], [3.408, 9.193, 19.52], [3.404, 0.034, 17.812], [6.936, 2.596, 18.046], [3.352, 6.48, 21.88], [6.853, 10.259, 23.266], [10.352, 9.008, 21.68], [6.956, 0.072, 17.827], [6.821, 3.969, 19.554], [8.55, 10.351, 19.812], [1.6, 2.347, 22.171], [8.602, 2.349, 22.169], [3.349, 10.256, 23.266], [8.605, 3.714, 23.646], [8.196, 6.068, 16.361], [10.202, 6.156, 14.74], [3.349, 5.008, 23.271], [6.854, 1.23, 21.876], [5.351, 9.717, 15.696], [5.102, 6.156, 23.697], [8.604, 8.962, 23.637], [5.04, 6.479, 18.595], [3.35, 9.008, 21.679], [5.078, 7.877, 20.091], [1.697, 1.225, 16.218], [0.859, 5.363, 9.883], [8.104, 10.127, 13.551], [1.666, 6.634, 18.057], [6.704, 3.895, 15.852], [10.482, 2.659, 17.856], [4.746, 5.035, 13.017], [2.579, 9.632, 11.992], [4.959, 7.532, 15.198], [7.249, 10.399, 15.639], [6.732, 7.766, 18.14], [7.918, 8.568, 15.483], [9.189, 8.28, 13.988], [3.33, 2.533, 18.341], [1.459, 2.611, 20.02], [3.639, 0.361, 15.74], [1.746, 10.337, 19.822], [8.56, 7.87, 20.026], [3.486, 5.936, 14.272], [3.414, 5.342, 18.014], [2.982, 9.05, 14.985], [1.561, 5.412, 14.098]]}, "run_times": ["melt and quench of 2 cells with the learned potential PET-MAD, 64 runs (166 atoms): 1,982 to 6,646 s each on 4 vCPUs (AMD EPYC, Intel Xeon).", "r²SCAN relaxation, 126 runs (166 atoms): 110 to 870 s each on 16 vCPUs (AMD EPYC, Intel Xeon).", "HSE06 single point, 4 runs (166 atoms): 451 to 991 s each on 16 vCPUs (AMD EPYC, Intel Xeon)."]}